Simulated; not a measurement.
{"formula": "RbTlCoO3", "space_group": "P-1", "property": "relaxed structure and formation energy", "method": {"name": "r²SCAN+U (U = 2.3 eV on Co)", "program": "our DFT code", "known_error": "On oxides and halides with a U in our tests, it missed measured formation enthalpies by 0.03 eV per atom and volumes by 1% on average. Its competing phases and elements may have used any of our builds. Put on one zero, their energies agreed within 0.13 meV per atom in nine of ten, but about one magnetic run in fifty ended in another state."}, "notes": ["A learned potential took the relaxation's first steps, and DFT finished it. No distortion of lower symmetry was looked for, except any that an order of spins or orbitals brings, so the crystal may be unstable against one.", "The values with spin–orbit coupling rest on a further run, with no atom moved and the spins started along c. All the others leave it out. In our tests on six compounds, our DFT code and VASP differed by 0.01 eV per atom on average in the coupling's effect on the formation energy.", "The hull is built from a list of measured and predicted phases of these elements, in the same method. Most of those were relaxed by a learned potential and then loosely by DFT, which in a few left the potential's cell as it was.", "The energies of the metals with a U, and of O₂, F₂ and Cl₂, each have a shift that is fitted to measured formation enthalpies.", "A label such as O1 counts that element's sites, in the structure's order.", "The formation energy is relative to bcc Rb, hcp Tl, Co's fitted energy and O₂'s fitted energy.", "Our list of phases has no other structure of this formula, so none was compared.", "Its gap is called direct or indirect in the zone of the magnetic cell, which is twice as large as the crystal's primitive cell and folds its bands.", "In our tests on oxides, the gap in r²SCAN with a U missed measured ones by 0.5 eV on average, and was about as often too wide as too narrow.", "r²SCAN+U can choose the wrong magnetic order, or give one to a crystal that really has none."], "caution": "Some of these results are doubtful; see the notes after them.", "structure": {"cell": {"a": 3.447, "b": 6.804, "c": 9.51, "alpha": 73.57, "beta": 88.67, "gamma": 89.96}, "sites": [["Rb", "2i", 0.2354, 0.1609, 0.3017], ["Tl", "2i", 0.2584, 0.3695, 0.6479], ["Co", "2i", 0.2472, 0.8547, 0.0764], ["O", "2i", 0.2197, 0.585, 0.2127], ["O", "2i", 0.2586, 0.0331, 0.8689], ["O", "2i", 0.2752, 0.7071, 0.4877]], "relaxed_in": "r²SCAN+U (U = 2.3 eV on Co)", "before_relaxation": {"source": "a calculated one from the Alexandria database", "space_group": "P2_1/m", "cell": {"a": 6.92, "b": 3.487, "c": 9.667, "beta": 107.06}, "sites": [["Rb", "2e", 0.1685, 0.25, 0.2025], ["Tl", "2e", 0.3674, 0.25, 0.8533], ["Co", "2e", 0.8598, 0.25, 0.4222], ["O", "2e", 0.0263, 0.25, 0.6309], ["O", "2e", 0.5917, 0.25, 0.2884], ["O", "2e", 0.7058, 0.25, 0.0109]]}}, "values": {"formation_energy_eV_per_atom": -1.134, "energy_above_hull_meV_per_atom": 94, "band_gap_eV": 0.77, "gap_is_direct": false, "least_direct_gap_eV": 0.8, "density_g_per_cm3": 6.16, "volume_Å3_per_atom": 17.82, "magnetic_order": "antiferromagnetic", "kind_of_order_is_decided_in_this_method": true, "net_moment_μB_per_formula_unit": 0.0, "formation_energy_with_spin_orbit_eV_per_atom": -1.119, "band_gap_with_spin_orbit_eV": 0.76, "dimensions_of_bonding": 3, "is_polar": false, "nearest_neighbours_Å": {"Co–O": 1.92, "Tl–O": 2.17, "Rb–O": 2.77}, "neighbours": {"Rb": "6 O at 2.77 to 3.10 Å", "Tl": "6 O at 2.17 to 2.63 Å [TlO₆ octahedron, uneven bonds, angles 76 to 100°]", "Co": "4 O at 1.92 to 2.02 Å [CoO₄, with angles of 95 to 149°]", "O1": "1 Co at 1.92 Å, 2 Tl at 2.17 and 2.33 Å and 1 Rb at 2.77 Å", "O2": "3 Co (1 at 2.00, 1 at 2.01 and 1 at 2.02 Å), 1 Tl at 2.63 Å and 2 Rb at 2.91 and 2.94 Å", "O3": "3 Tl (1 at 2.19, 1 at 2.37 and 1 at 2.41 Å) and 3 Rb (1 at 2.96, 1 at 2.97 and 1 at 3.10 Å)"}, "shortest_distances_of_other_pairs_Å": {"Co–Co": 2.71, "Tl–Co": 3.13, "Tl–Tl": 3.29, "Rb–Co": 3.38, "Rb–Rb": 3.45, "Rb–Tl": 3.76}, "lowest_mixture_of_other_formulas": [{"formula": "RbTlO2", "space_group": "R-3m", "share_of_atoms": 0.444, "formation_energy_eV_per_atom": -1.194, "structure_is_from": "the Materials Project"}, {"formula": "Co3O4", "space_group": "Fd-3m", "share_of_atoms": 0.389, "formation_energy_eV_per_atom": -1.309, "structure_is_from": "the Materials Project"}, {"formula": "RbTlO", "space_group": "C2/m", "share_of_atoms": 0.167, "formation_energy_eV_per_atom": -1.128, "structure_is_from": "the Materials Project"}], "energy_above_that_mixture_meV_per_atom": 94}, "notes_on_the_results": {"notes": ["The crystal's relaxation began in space group P2_1/m with 12 atoms in the primitive cell, and didn't keep that symmetry.", "Through its 6 O, Tl shares edges with 4 Tl and 2 Co, and a corner with 1 Co. Through its 4 O, Co shares edges with 2 Tl and 2 Co, and corners with 1 Tl and 2 Co (Co–O–Co 118°). That count leaves out Rb.", "Occupations of the d shells' natural orbitals, out of 1 for each spin, with U = 2.3 eV on Co: Co, majority 0.99 × 4, 0.98 and minority 0.99, 0.98, 0.16, 0.10, 0.09.", "The electrons with a U may settle in several states, and this is the lowest that a search found in this cell."]}, "run_times": {"relaxation_and_ground_state": ["The learned potential PET-OMat, first guess at the structure, which DFT may not use (12 atoms): 13 s on 4 vCPUs (Intel Xeon).", "Our DFT code, r²SCAN+U single point, 13 runs: from 11 s (12 atoms, 60 k-points, light settings) to 50 s (12 atoms, 60 k-points, spin-polarised, light settings) on 4 vCPUs (Intel Xeon), summing to 5.8 min.", "Our DFT code, r²SCAN+U single point, 12 runs (spin-polarised): from 10 s (24 atoms, 30 k-points, light settings) to 58 s (24 atoms, 90 k-points) on 16 vCPUs (Intel Xeon), summing to 3.6 min.", "Our DFT code, r²SCAN+U search for the lowest filling of the orbitals, 3 runs (spin-polarised, light settings): from 42 s (24 atoms, 8 k-points) to 96 s (12 atoms, 18 k-points) on 4 vCPUs (Intel Xeon), summing to 3.3 min.", "Our DFT code, r²SCAN+U relaxation, 4 runs (spin-polarised): from 23 s (12 atoms, 84 k-points, 6 steps) to 79 s (24 atoms, 48 k-points, 9 steps) on 16 vCPUs (Intel Xeon), summing to 3.5 min.", "Our DFT code, r²SCAN+U single point with band energies, 3 runs (24 atoms, spin-polarised): from 14 s (32 k-points, bands at 14 k-points) to 2.1 min (90 k-points, bands at 190 k-points) on 16 vCPUs (Intel Xeon), summing to 3.5 min.", "Our DFT code, r²SCAN+U+SOC single point with band energies (24 atoms, 32 k-points, bands at 14 k-points): 80 s on 16 vCPUs (Intel Xeon).", "Together these used 3.8 vCPU-hours."]}}